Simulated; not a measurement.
{"formula": "KCuZnS2", "space_group": "Cmme", "property": "orbital make-up of the electronic states", "method": {"name": "r²SCAN, with Löwdin's projections of the states", "program": "our DFT code", "known_error": "In our tests on 61 crystals, our DFT code and VASP agreed within 0.05 eV on a centre and 1 point on a share nine times in ten, but another choice of orbitals often changes a share by 10 to 60% of itself, and typically moves a centre by 0.1 eV, or by 0.3 for an early metal's d and 0.7 for a metal's p."}, "notes": ["Our DFT code projects the states on free atoms' orbitals, made orthogonal by Löwdin's method, and our own script averages over energy, so counts and shares are approximate.", "A shell's centre is the mean energy of the middle 80% of its filled states, over all its element's atoms, and its marks are the means around their 10% and 90% points. Its count includes its share of the bonds, so a formally empty shell has one too.", "In our tests against measurement (in arXiv:1505.05245 and arXiv:2007.11150), r²SCAN put the d states of Zn and Cd 1.6 to 3.2 eV too high.", "Energies are from the valence-band top, and states are counted down to −12 eV, or −17 for K 3p, Zn 3d and S 3p. A shell may have gaps between its marks, so its centre is a mean and needn't be a level. Weight in a distant band can pull a mark far out, and the centre too.", "The shares of the highest filled and the lowest empty state are means over any states that are degenerate with them. Those within 0.3 eV can differ, since a flatter band nearby can outweigh that state.", "The remaining notes are on the crystal's structure and ground state.", "r²SCAN puts Cu's and Ag's filled d levels too high, so such a compound's gap is typically 0.6 to 1.1 eV too narrow, and can close."], "caution": "Some of these results are doubtful; see the notes after them.", "structure": {"cell": {"a": 5.87, "b": 13.201, "c": 5.694}, "sites": [["K", "4g", 0, 0.25, 0.2426], ["Cu", "4c", 0, 0, 0], ["Zn", "4b", 0.25, 0, 0.5], ["S", "8m", 0, 0.1068, 0.7167]], "relaxed_in": "r²SCAN", "starting_structure": "a calculated one from the Alexandria database"}, "values": {"filled_shells": {"K 3p": {"electrons_per_atom": 6.0, "centre_eV": -14.24, "lower_mark_eV": -14.3, "upper_mark_eV": -14.1}, "Cu 3d": {"electrons_per_atom": 9.7, "centre_eV": -1.66, "lower_mark_eV": -3.3, "upper_mark_eV": -0.7}, "Zn 3d": {"electrons_per_atom": 10.0, "centre_eV": -6.78, "lower_mark_eV": -7.0, "upper_mark_eV": -6.1}, "S 3p": {"electrons_per_atom": 5.2, "centre_eV": -2.96, "lower_mark_eV": -5.3, "upper_mark_eV": -0.8}}, "shares_within_0.3_eV_of_the_valence_band_top_percent": {"Cu 3d": 61, "S 3p": 26, "Zn 3d": 1, "the rest": 12}, "shares_within_0.3_eV_of_the_conduction_band_bottom_percent": {"S 3p": 6, "Cu 3d": 3, "the rest": 91}, "shares_of_the_highest_filled_state_percent": {"Cu 3d": 63, "S 3p": 24, "the rest": 13}, "shares_of_the_lowest_empty_state_percent": {"S 3p": 4, "the rest": 96}}, "ground_state": {"method": "r²SCAN", "program": "our DFT code", "energy_above_hull_meV_per_atom": 29, "magnetic_order": "none"}, "notes_on_the_results": {"notes": ["The highest energy at which K 3p holds most of the states is −14.10 eV, and the next band begins 0.35 eV above that.", "The rest of the states lies in shells that aren't named, such as most elements' outer s, or in no orbital, as between the atoms. At the conduction-band bottom it is so large that the named shells are a poor description. Most metals' empty p shells aren't projected on, so their neighbours' counts and shares take in part of that weight."]}, "run_times": {"this_property": ["Our DFT code, r²SCAN single point with density of states (10 atoms, 5×5×5 k-mesh, 1,210-point k-mesh for the density of states): 67 s on 16 vCPUs (Intel Xeon)."]}}